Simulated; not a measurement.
{"formula": "LuPt2Si2", "space_group": "P4/nmm", "property": "surface energy and work function", "of": {"face": "(0 0 1)", "terminations": ["Pt, with 2 Si at 1.28 Å beneath it as cut", "Lu, with Si at 1.12 Å beneath it as cut"]}, "method": {"name": "r²SCAN on a slab", "program": "dft", "known_error": "In our r²SCAN tests, work functions were 0.2 eV too low on average and up to 0.7 (37 faces of 16 crystals), and five elements' mean surface energies within 21% of measurement; compounds' are untested."}, "notes": ["The surface stress is rough: in our test on one face of a metal, it went from 0.8 to 1.9 N/m with the mesh and the thickness.", "The cut breaks 23.9 Lu–Pt (3.14 Å), 23.9 Lu–Si (3.24 Å) and 6.0 Pt–Si (2.35 Å) bonds per nm², for the two new faces together.", "The slab's two sides differ, so its energy and stress are their means, and any pair of numbers is in the order of the terminations.", "The slab is bare and stoichiometric. A learned potential (PET-OMat) chose its cut and starting positions, from which r²SCAN relaxed it, with its middle held. A reconstruction may have been missed, and no other thickness was tried.", "The values leave out spin–orbit coupling."], "values": {"mean_surface_energy_J_per_m2": 1.89, "work_function_eV": [4.8, 2.67], "mean_tensile_surface_stress_averaged_over_directions_N_per_m": 1.1, "outer_atoms_move_out_from_slab_middle_A": [{"Pt": -0.06}, {"Lu": -0.38}]}, "structure": {"origin_choice": 2, "cell": {"a": 4.091, "c": 10}, "sites": [["Lu", "2c", 0.25, 0.25, 0.2489], ["Pt", "2a", 0.75, 0.25, 0], ["Pt", "2c", 0.25, 0.25, 0.6279], ["Si", "2b", 0.75, 0.25, 0.5], ["Si", "2c", 0.25, 0.25, 0.8632]], "relaxed_in": "r²SCAN", "starting_structure": "a calculated one from the Open Quantum Materials Database", "slab": {"atoms": 20, "thickness_A": 20.0, "surface_cell": {"a": 4.09, "b": 4.09, "gamma": 90.0}}}, "ground_state": {"method": "r²SCAN", "program": "dft", "energy_above_hull_meV_per_atom": 0, "magnetic_order": "none"}, "notes_on_the_results": {"notes": ["Another cut of this face gives 1.76 J/m², as the mean of its two sides."]}, "run_times": {"this_property": ["The learned potential PET-OMat, first guess at the structure, which DFT may not use (10 atoms): 10 s on 4 vCPUs (AMD EPYC).", "The learned potential PET-OMat, screening and relaxations of candidate slabs, 3 runs (at most 112 atoms): from 27 s (1 face) to 4.6 min (13 faces) on 16 vCPUs (AMD EPYC), summing to 5.9 min.", "r²SCAN relaxation in a fixed cell, 4 runs (cell with vacuum): from 18 s (20 atoms, 81 k-points, 5 steps) to 3.1 min (50 atoms, 28 k-points, 6 steps) on 16 vCPUs, summing to 4.7 min.", "r²SCAN single point, 7 runs: from 8 s (10 atoms, 1,372 k-points) to 75 s (50 atoms, 50 k-points, cell with vacuum) on 16 vCPUs, summing to 3.8 min.", "Together these used 3.9 vCPU-hours.", "These runs were for 4 cuts of its faces together."]}}